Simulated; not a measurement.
{"formula": "Fr2NaCmCl6", "space_group": "Fm-3m", "property": "band gap", "method": {"name": "HSE06, without phonons or spin–orbit coupling, but for the values that name the coupling", "program": "dft", "known_error": "We have no test on such magnets, and in our tests on four magnetic dioxides of actinides HSE06 missed the measured gap by 0.3 eV on average."}, "notes": ["That is with the moments along c, and is only an estimate, since a magnet's band edges may be other states in the two methods.", "The remaining notes are on the crystal's structure and ground state.", "Nearly all the compounds of Cm and Fr from which the hull is built are copies of like elements' compounds, so a missing competing phase is likelier than usual.", "r²SCAN+rVV10 can choose the wrong magnetic order, or give one to a crystal that really has none."], "caution": "The crystal's structure or ground state is in some doubt; see the notes after the results.", "structure": {"cell": {"a": 10.805}, "sites": [["Fr", "8c", 0.25, 0.25, 0.25], ["Na", "4a", 0, 0, 0], ["Cm", "4b", 0.5, 0.5, 0.5], ["Cl", "24e", 0.2514, 0, 0]], "relaxed_in": "r²SCAN+rVV10", "starting_structure": "a guess, made by putting other elements into another crystal's structure, with its cell estimated from like compounds, by learned potentials and a fit to DFT's volumes"}, "values": {"band_gap_eV": 6.2, "gap_type": "direct", "valence_top_at": "Γ", "conduction_bottom_at": "Γ", "least_direct_gap_eV": 6.2, "band_gap_with_spin_orbit_eV": 5.7}, "ground_state": {"method": "r²SCAN+rVV10", "program": "dft", "energy_above_hull_meV_per_atom": 0, "band_gap_eV": 4.1, "band_gap_with_spin_orbit_eV": 3.6, "magnetic_order": "ferromagnetic", "kind_of_order_is_decided_in_this_method": false}, "notes_on_the_results": {"notes": ["Both edges belong to the majority spin.", "The gap with spin–orbit coupling is HSE06's, less the 0.50 eV that the coupling takes from the gap in r²SCAN+rVV10 on this structure.", "The remaining notes are on the crystal's structure and ground state.", "The magnetic order is undecided, since the lowest states are too close to rank with confidence. The spins lie 7.6 Å or more apart and hardly couple, so they would be paramagnetic at all but the lowest temperatures.", "The gap depends on the order: in r²SCAN+rVV10 and on the same k-points, another state, with opposed spins and no net moment, has a gap that is 0.07 eV wider."]}, "run_times": {"this_property": ["HSE06 single point with band energies (10 atoms, 16 k-points, bands at 2 k-points, spin-polarised): 2.3 min on 16 vCPUs (Intel Xeon)."]}}